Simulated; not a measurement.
{"formula": "RbBiGeS4", "space_group": "P2_1/c", "property": "band gap", "method": {"name": "HSE06, without phonons or spin–orbit coupling, but for the values that name the coupling", "program": "dft", "known_error": "In our tests on 56 compounds of Tl, Pb or Bi, HSE06 without spin–orbit coupling missed the measured gap by 0.5 eV on average, and was usually too wide."}, "notes": ["HSE06's band edges were sought on its k-mesh, at points where the ground state's bands lie at or near their edges, and where its own levels pointed to a narrower gap. So a place that symmetry doesn't fix is usually taken from those bands, and is only rough.", "The change that spin–orbit coupling makes to the gap is from HSE06 made self-consistent with it.", "In our tests on 16 gaps under 4 eV, HSE06 with the coupling was 0.2 eV narrower than measured on average, and it can be 1 eV narrower in an ionic crystal.", "Coordinates of k are in the reciprocal axes of the conventional cell."], "structure": {"cell": {"a": 6.57, "b": 6.784, "c": 17.804, "beta": 108.32}, "sites": [["Rb", "4e", 0.225, 0.2505, 0.466], ["Bi", "4e", 0.2626, 0.2052, 0.2205], ["Ge", "4e", 0.2936, 0.7306, 0.8413], ["S", "4e", 0.0859, 0.7527, 0.4167], ["S", "4e", 0.0858, 0.6734, 0.7174], ["S", "4e", 0.4735, 0.5124, 0.1355], ["S", "4e", 0.5025, 0.0037, 0.1445]], "relaxed_in": "r²SCAN+rVV10", "starting_structure": "a measured one from the Crystallography Open Database"}, "values": {"band_gap_eV": 2.58, "gap_type": "indirect", "valence_top_at": "near k = (0.21, 0.17, −0.46)", "conduction_bottom_at": "zone-boundary point k = (0.5, 0, 0)", "least_direct_gap_eV": 2.71, "least_direct_gap_at": "zone-boundary point k = (0.5, 0, 0)", "band_gap_with_spin_orbit_eV": 2.17, "least_direct_gap_with_spin_orbit_eV": 2.31}, "measured": ["Measured on RbBiGeS4 (monoclinic): band gap 2.23 eV."], "ground_state": {"method": "r²SCAN+rVV10", "program": "dft", "energy_above_hull_meV_per_atom": 0, "band_gap_eV": 2.11, "band_gap_with_spin_orbit_eV": 1.74, "magnetic_order": "none"}, "run_times": {"this_property": ["HSE06 single point with band energies (28 atoms, 18 k-points, bands at 7 k-points): 51 s on 32 vCPUs (Intel Xeon).", "HSE06 single point with band energies (28 atoms, 9 k-points, bands at 2 k-points): 36 s on 16 vCPUs (AMD EPYC).", "HSE06+SOC single point with band energies (28 atoms, 9 k-points, bands at 2 k-points): 10 min on 8 vCPUs (AMD EPYC).", "Together these used 2.0 vCPU-hours."]}}